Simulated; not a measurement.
{"formula": "BiTaO4", "space_group": "Pnc2", "property": "Seebeck coefficient against doping and temperature", "of": {"carriers": "holes"}, "method": {"name": "Boltzmann equation at a constant relaxation time, on r²SCAN's bands with spin–orbit coupling", "program": "The DFT code and BoltzTraP2 26.3.1", "known_error": "In our only tests with gaps over 1 eV in r²SCAN, on three oxides and TiCoSb, whose gaps reach 2.2 eV, it fell short of all 14 measured coefficients, typically by a third."}, "notes": ["BoltzTraP2 interpolated the bands from 301 k-points that symmetry leaves distinct, and misses further points near the edges by about 2 meV.", "Each mass is that of one parabolic band with as many holes and the same conductivity or Seebeck coefficient.", "The values without an axis are for grains of all orientations side by side.", "While one sign of carrier conducts, the coefficient depends on how the relaxation time changes with energy, and not on its length. The second set of values has scattering in proportion to the density of states, which in doped crystals missed measurements by more, nearly always falling short, and sometimes had the wrong sign.", "Doping only moves the Fermi level in the static crystal's bands, which is crude at 10²¹ per cm³. Phonon drag and polarons are left out, and whether the crystal can be so doped or so heated isn't calculated.", "The remaining notes are on the crystal's structure and ground state.", "With spin–orbit coupling a gap in r²SCAN is usually too narrow, so it needn't be nearer the real one than the gap without."], "caution": "Some of these results are doubtful; see the notes after them.", "structure": {"cell": {"a": 5.431, "b": 5.301, "c": 5.718}, "sites": [["Bi", "2a", 0, 0, 0], ["Ta", "2b", 0.5, 0, 0.3983], ["O", "4c", 0.2023, 0.1644, 0.3031], ["O", "4c", 0.3573, 0.742, 0.1037]], "relaxed_in": "r²SCAN", "starting_structure": "a calculated one from the Alexandria database"}, "values": {"net_doping_per_cm3": [1e+18, 1e+19, 1e+20, 1e+21], "seebeck_coefficient_microvolt_per_K": {"300 K": [652, 455, 267, 123], "600 K": [771, 573, 376, 190], "900 K": [817, 619, 421, 226]}, "seebeck_coefficient_with_scattering_by_density_of_states_microvolt_per_K": {"300 K": [554, 357, 171, 30], "600 K": [682, 484, 289, 115], "900 K": [756, 557, 360, 176]}, "seebeck_coefficient_by_axis_microvolt_per_K": {"a": {"300 K": [656, 459, 270, 120], "600 K": [763, 565, 368, 180], "900 K": [806, 608, 410, 214]}, "b": {"300 K": [652, 455, 270, 138], "600 K": [790, 592, 396, 213], "900 K": [839, 640, 442, 248]}, "c": {"300 K": [643, 445, 257, 116], "600 K": [767, 569, 373, 190], "900 K": [814, 615, 417, 223]}}, "conductivity_over_relaxation_time_1e18_per_ohm_m_s": {"300 K": [0.015, 0.15, 1.4, 11], "600 K": [0.0091, 0.091, 0.89, 7.7], "900 K": [0.0066, 0.066, 0.65, 6.0]}, "conductivity_over_relaxation_time_by_axis_1e18_per_ohm_m_s": {"a": {"300 K": [0.025, 0.25, 2.4, 19], "600 K": [0.015, 0.15, 1.5, 13], "900 K": [0.01, 0.1, 1.0, 9.2]}, "b": {"300 K": [0.011, 0.11, 1.0, 8.0], "600 K": [0.007, 0.07, 0.69, 6.2], "900 K": [0.0056, 0.056, 0.56, 5.3]}, "c": {"300 K": [0.0094, 0.094, 0.89, 6.3], "600 K": [0.0054, 0.053, 0.52, 4.5], "900 K": [0.0038, 0.038, 0.38, 3.5]}}, "fermi_level_below_the_valence_band_top_eV": {"300 K": [-0.13, -0.07, 0.0, 0.08], "600 K": [-0.34, -0.22, -0.1, 0.03], "900 K": [-0.57, -0.39, -0.21, -0.02]}, "conductivity_mass_in_electron_masses": {"300 K": [1.9, 1.9, 2.0, 2.5], "600 K": [3.1, 3.1, 3.2, 3.6], "900 K": [4.3, 4.3, 4.3, 4.7]}, "seebeck_mass_in_electron_masses": {"300 K": [3.4, 3.4, 3.6, 4.7], "600 K": [4.3, 4.3, 4.3, 4.4], "900 K": [4.1, 4.1, 4.1, 4.0]}, "highest_power_factor_over_relaxation_time_1e10_W_per_m_K2_s": {"300 K": 17, "600 K": 28, "900 K": 31}, "doping_at_that_power_factor_per_cm3": {"300 K": 9e+20, "600 K": 1e+21, "900 K": 1e+21}, "seebeck_coefficient_at_that_power_factor_microvolt_per_K": {"300 K": 129, "600 K": 190, "900 K": 226}, "gap_of_these_bands_eV": 3.19}, "ground_state": {"method": "r²SCAN", "program": "dft", "energy_above_hull_meV_per_atom": 61, "magnetic_order": "none"}, "notes_on_the_results": {"notes": ["The bands have a gap of 3.19 eV, against a gap of 3.71 eV without spin–orbit coupling.", "Within 0.3 eV of their top, the valence bands have maxima at a point near k = (0.29, 0.33, 0.5) (4 valleys, in one spin–orbit branch), at a point near k = (0.26, 0.31, 0.5) (4 valleys, in one spin–orbit branch, 0.05 eV lower), at the zone-boundary point k = (0.5, 0, 0) (one valley, 0.11 eV lower), at a point near k = (0.4, 0, 0) (2 valleys, in one spin–orbit branch, 0.19 eV lower) and further off at other points. Here k is in the reciprocal axes of the conventional cell. Valleys with a barrier of under 15 meV between them count as one. Where the coupling parts the spins, a valley that is named for a point may lie beside it.", "The highest power factor is sought among the dopings of 10¹⁷ to 10²¹ per cm³ that give the coefficient the carriers' own sign, and leave the Fermi level within 0.5 eV of the gap. At 600 and 900 K it is still rising at one of those limits.", "The remaining notes are on the crystal's structure and ground state.", "The crystal lies 61 meV per atom above another structure of this formula, a measured one (COD 1532721) in space group Pnna.", "Without spin–orbit coupling, a wide gap in r²SCAN of an oxide of Bi is typically within about 10% of the measured edge of absorption."]}, "run_times": {"this_property": ["r²SCAN+SOC single point with band energies, 3 runs (12 atoms, 54 k-points): from 17 s (bands at 54 k-points) to 46 s (bands at 237 k-points) on 16 vCPUs (AMD EPYC), summing to 81 s.", "BoltzTraP2, band interpolation and Boltzmann transport (12 atoms, 20 bands, 301 irreducible k-points): 9 s on 4 vCPUs (Intel Xeon).", "BoltzTraP2, band interpolation and search for valleys (12 atoms, 20 bands, 301 irreducible k-points): 3 s on 4 vCPUs (Intel Xeon).", "Together these used 22 vCPU-minutes."]}}